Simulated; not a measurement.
{"formula": "AgZn2BO4", "space_group": "I-42m", "property": "orbital make-up of the electronic states", "method": {"name": "r²SCAN, with Löwdin's projections of the states", "program": "our DFT code", "known_error": "In our tests on 61 crystals, our DFT code and VASP agreed within 0.05 eV on a centre and 1 point on a share nine times in ten, but another choice of orbitals often changes a share by 10 to 60% of itself, and typically moves a centre by 0.1 eV, or by 0.3 for an early metal's d and 0.7 for a metal's p."}, "notes": ["Our DFT code projects the states on free atoms' orbitals, made orthogonal by Löwdin's method, and our own script averages over energy, so counts and shares are approximate.", "A shell's centre is the mean energy of the middle 80% of its filled states, over all its element's atoms, and its marks are the means around their 10% and 90% points. Its count includes its share of the bonds, so a formally empty shell has one too.", "What a shell has below the lowest energy that is counted, as in the 2s bands of N, O and F, is left out, so its count can be short.", "In our tests against measurement (in arXiv:1505.05245 and arXiv:2007.11150), r²SCAN put the d states of Zn and Cd 1.6 to 3.2 eV too high.", "Energies are from the valence-band top, and states are counted down to −12 eV, or −17 for Zn 3d. A shell may have gaps between its marks, so its centre is a mean and needn't be a level. Weight in a distant band can pull a mark far out, and the centre too.", "The shares of the highest filled and the lowest empty state are means over any states that are degenerate with them. Those within 0.3 eV can differ, since a flatter band nearby can outweigh that state.", "The remaining notes are on the crystal's structure and ground state.", "r²SCAN puts Cu's and Ag's filled d levels too high, so such a compound's gap is typically 0.8 to 1.5 eV too narrow, and can close."], "caution": "Some of these results are doubtful; see the notes after them.", "values": {"filled_shells": {"Ag 4d": {"electrons_per_atom": 9.9, "centre_eV": -2.47, "lower_mark_eV": -4.4, "upper_mark_eV": -1.0}, "Zn 3d": {"electrons_per_atom": 9.9, "centre_eV": -5.6, "lower_mark_eV": -6.8, "upper_mark_eV": -3.6}, "B 2p": {"electrons_per_atom": 1.0, "centre_eV": -6.37, "lower_mark_eV": -7.5, "upper_mark_eV": -3.4}, "O 2p": {"electrons_per_atom": 5.2, "centre_eV": -4.17, "lower_mark_eV": -7.5, "upper_mark_eV": -1.2}}, "shares_within_0.3_eV_of_the_valence_band_top_percent": {"O 2p": 56, "Ag 4d": 41, "Zn 3d": 2, "the rest": 2}, "shares_within_0.3_eV_of_the_conduction_band_bottom_percent": {"O 2p": 11, "Ag 4d": 1, "the rest": 88}, "shares_of_the_highest_filled_state_percent": {"O 2p": 58, "Ag 4d": 39, "Zn 3d": 1, "the rest": 1}, "shares_of_the_lowest_empty_state_percent": {"O 2p": 6, "Ag 4d": 1, "the rest": 92}}, "structure": {"cell": {"a": 4.756, "c": 7.341}, "sites": [["Ag", "2a", 0, 0, 0], ["Zn", "4d", 0, 0.5, 0.25], ["B", "2b", 0, 0, 0.5], ["O", "8i", 0.1784, 0.1784, 0.3807]], "relaxed_in": "r²SCAN", "starting_structure": "a calculated one from the Alexandria database"}, "ground_state": {"method": "r²SCAN", "program": "our DFT code", "energy_above_hull_meV_per_atom": 45, "magnetic_order": "none"}, "notes_on_the_results": {"notes": ["The rest of the states lies in shells that aren't named, such as most elements' outer s, or in no orbital, as between the atoms. At the conduction-band bottom it is so large that the named shells are a poor description. Most metals' empty p shells aren't projected on, so their neighbours' counts and shares take in part of that weight."]}, "run_times": {"this_property": ["Our DFT code, r²SCAN single point with density of states (8 atoms, 8×8×8 k-mesh, 15×15×15 k-mesh for the density of states): 12 s on 16 vCPUs (AMD EPYC)."]}}